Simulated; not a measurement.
{"formula": "Ca2YAgS4", "space_group": "P2/m", "property": "electric field gradients and quadrupole couplings", "method": {"name": "r²SCAN", "program": "dft", "known_error": "In our tests on 74 crystals, 83 quadrupole couplings of various elements lay typically 10% from the measured ones, and within 25% four times in five, though small ones can be far off."}, "notes": ["The gradients are for atoms at rest. Vzz is the tensor's principal value of largest size. A coupling is the size of eQVzz/h, for the isotope's tabulated quadrupole moment Q (Stone, IAEA, INDC(NDS)-0833, 2021). A site's number counts its element's sites in the structure's order.", "The remaining notes are on the crystal's structure and ground state.", "r²SCAN puts Cu's and Ag's filled d levels too high, so such a compound's gap is typically 0.6 to 1.1 eV too narrow, and can close."], "values": {"sites": {"Ag": {"Vzz_1e21_V_per_m2": 2.61, "asymmetry": 0.16}, "Ca1": {"Vzz_1e21_V_per_m2": -0.8, "asymmetry": 0.17, "isotope": "43Ca", "quadrupole_coupling_size_MHz": 0.786, "highest_NQR_line_MHz": 0.168}, "Ca2": {"Vzz_1e21_V_per_m2": 0.41, "asymmetry": 0.11, "isotope": "43Ca", "quadrupole_coupling_size_MHz": 0.405, "highest_NQR_line_MHz": 0.087}, "Y": {"Vzz_1e21_V_per_m2": -3.53, "asymmetry": 0.33}, "S1": {"Vzz_1e21_V_per_m2": -1.2, "asymmetry": 0.36, "Vzz_axis": "along its bonds to Ag and Ca", "isotope": "33S", "quadrupole_coupling_size_MHz": 2.01, "highest_NQR_line_MHz": 1.03}, "S2": {"Vzz_1e21_V_per_m2": -0.37, "asymmetry": 0.14, "Vzz_axis": "at 17° to its shortest bond (to Y)", "isotope": "33S", "quadrupole_coupling_size_MHz": 0.625, "highest_NQR_line_MHz": 0.314}}}, "structure": {"cell": {"a": 6.87, "b": 4.003, "c": 6.863, "beta": 109.38}, "sites": [["Ag", "1a", 0, 0, 0], ["Ca", "1e", 0.5, 0.5, 0], ["Ca", "1g", 0.5, 0, 0.5], ["Y", "1f", 0, 0.5, 0.5], ["S", "2m", 0.2446, 0, 0.7402], ["S", "2n", 0.2463, 0.5, 0.2568]], "relaxed_in": "r²SCAN", "starting_structure": "a calculated one from the Alexandria database"}, "ground_state": {"method": "r²SCAN", "program": "dft", "energy_above_hull_meV_per_atom": 47, "magnetic_order": "none"}, "notes_on_the_results": {"notes": ["By Löwdin's projections, S1's p orbital along the axis of Vzz holds 1.67 electrons, and the two across it 1.63 each on average; S2's p orbital along the axis of Vzz holds 1.64 electrons, and the two across it 1.66 each on average. These counts move charge from anions to cations, so they compare only between sites with like neighbours, and to about 0.03 electron. In our tests an imbalance of under 0.2 electron followed the gradient poorly."]}, "run_times": {"this_property": ["r²SCAN single point with electric field gradients (8 atoms, 240 k-points): 26 s on 4 vCPUs (Intel Xeon).", "r²SCAN single point (8 atoms, 240 k-points): 39 s on 4 vCPUs (Intel Xeon).", "Together these used 4.3 vCPU-minutes."]}}